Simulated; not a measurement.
{"formula": "La4Ga3Ge", "space_group": "Pmm2", "property": "magnetic moments under pressure", "method": {"name": "r²SCAN, from cells of slightly less and more volume with the shape and atoms relaxed, at 0 K", "program": "dft", "known_error": "In our tests of r²SCAN on three strongly magnetic metals, the net moment's fall with pressure was within 12% of the measured one in two of them, but three times too small in YFe₂, and in 29 crystals whose d ln m/d ln V was 1 or more, another meta-GGA found no magnetic order in half, and typically differed by a factor of two in the rest."}, "notes": ["The remaining notes are on the crystal's structure and ground state.", "r²SCAN can give a metal moments that are too large, or that the real one lacks, and can choose the wrong order."], "caution": "The crystal's structure or ground state is in some doubt; see the notes after the results.", "structure": {"cell": {"a": 4.216, "b": 4.581, "c": 11.538}, "sites": [["La", "1a", 0, 0, 0], ["La", "1b", 0, 0.5, 0.5025], ["La", "1c", 0.5, 0, 0.2806], ["La", "1d", 0.5, 0.5, 0.7839], ["Ga", "1a", 0, 0, 0.7088], ["Ga", "1b", 0, 0.5, 0.2101], ["Ga", "1c", 0.5, 0, 0.5736], ["Ge", "1d", 0.5, 0.5, 0.0719]], "relaxed_in": "r²SCAN", "starting_structure": "a calculated one from the Alexandria database"}, "values": {"log_moment_slope_with_log_volume": 0.55, "hydrostatic_bulk_modulus_GPa": 53.0}, "ground_state": {"method": "r²SCAN", "program": "dft", "energy_above_hull_meV_per_atom": 15, "magnetic_order": "ferromagnetic", "kind_of_order_is_decided_in_this_method": false}, "notes_on_the_results": {"notes": ["With 2% less and more volume (steps of 0.02 in ln V), and the shape and atoms relaxed, in the same magnetic order, the pressure changes by +1.10 and −1.02 GPa, which is a bulk modulus of 53.0 GPa. Each 1% of volume changes a by 0.34%, b by 0.31% and c by 0.34%.", "The integral of the spin density's size, which is 0.21 μB per atom, changes by −1.16% when squeezed and by +1.05% when stretched, so d ln m/d ln V is 0.55. The net moment changes by −0.029 and +0.024 μB per formula unit.", "The remaining notes are on the crystal's structure and ground state.", "The magnetic order is undecided, since the lowest states are too close to rank with confidence."]}, "run_times": {"this_property": ["r²SCAN relaxation in a fixed cell, 8 runs (8 atoms, 384 k-points, spin-polarised): from 57 s (2 steps) to 1.9 min (4 steps) on 16 vCPUs (AMD EPYC), summing to 11 min."]}}